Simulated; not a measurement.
{"formula": "Pt5GaP", "space_group": "P4/mmm", "property": "optical response and colour of a metal", "method": {"name": "r²SCAN", "program": "dft", "known_error": "In our tests on 21 metals, its reflectance near 633 nm missed the measured one by 4 percentage points in the median, but by 19 to 28 in copper, TiN and AuAl₂, and in an earlier test by 38 in VN."}, "notes": ["The spectrum is that of independent particles, without local fields or spin–orbit coupling. The free electrons' damping isn't calculated, but taken as 0.1 eV. The transitions between bands are smeared by 0.1 eV, and their lifetimes, which would smooth peaks and dips, are left out.", "A reflectance is a flat surface's at normal incidence, and the colour is that of its mirror reflection in daylight. They and ε are means over polarisations. The film is free-standing and has that mean ε, and the sunlight is AM1.5G. The sphere is far smaller than the wavelength, and a value for a range is a mean over photon energy.", "The lowest plasmon is taken as the first energy at which ε₁ rises through zero with an ε₂ under 2, or under 5 if that zero is sharp. The strongest peak of energy loss can lie far higher. Over 8 eV ε₁ often grazes zero, so the plasmon can be many eV wide, and another zero could have counted. Its energy hasn't been tested against measurement."], "values": {"unscreened_plasma_energy_of_free_electrons_eV": 2.97, "least_unscreened_plasma_energy_over_polarisations_eV": 2.78, "polarisation_of_plasmon_and_onset": "along c", "lowest_plasmon_eV": 13.43, "interband_onset_eV": null, "reflectance_percent": {"450 nm": 62, "550 nm": 61, "633 nm": 61, "650 nm": 61}, "permittivity_at_633_nm": {"ε1": 3.8, "ε2": 35}, "interband_ε2": {"0.5 eV": 11, "0.75 eV": 17, "1 eV": 20, "1.25 eV": 36, "1.5 eV": 48, "2 eV": 34, "3 eV": 16, "5 eV": 7.5}, "colour_CIELAB": {"L*": 82, "a*": 0, "b*": 0, "C*": 0}, "sunlight_absorbed_by_an_opaque_piece_percent": 41, "daylight_through_a_10_nm_film_percent": 13, "width_of_hyperbolic_range_eV": 0.0, "absorption_of_a_small_sphere_in_water_um2_per_um3": {"400 to 700 nm": 10, "700 to 1350 nm": 2.2}, "mean_interband_ε2_from_800_to_2500_nm": 27}, "structure": {"cell": {"a": 3.913, "c": 6.888}, "sites": [["Pt", "1a", 0, 0, 0], ["Pt", "4i", 0, 0.5, 0.2903], ["Ga", "1c", 0.5, 0.5, 0], ["P", "1b", 0, 0, 0.5]], "relaxed_in": "r²SCAN", "starting_structure": "a calculated one from the Materials Project"}, "ground_state": {"method": "r²SCAN", "program": "dft", "energy_above_hull_meV_per_atom": 0, "magnetic_order": "none"}, "notes_on_the_results": {"notes": ["The free electrons' plasma energy is 2.97 eV (2.8 across c and 3.3 along c). The plasmon is given for light polarised along c, where the crystal conducts best. That polarisation's ε₁ first rises through zero at 0.47 eV, but with an ε₂ of 17 that is too damped to count as a plasmon. The lowest zero that is sharp, or has little loss, is the plasmon at 13.43 eV.", "Up to 8 eV, the mean ε₂ of the transitions between bands has a local peak of 48 at 1.5 eV. For light polarised along c, the ε₂ of the transitions between bands is already over 1 at 0.3 eV, the lowest energy that is looked at, so no onset is given. A clear window, in which it stays under 1 just above the plasmon, is looked for only where the plasmon lies under 5 eV.", "The absorption of a small sphere of it in water has no strong, clear peak between 0.5 and 5 eV, but rises to 56 μm² per μm³ by 5 eV. The sphere's plasmon needs ε₁ near −3.5 and a small ε₂.", "From 7.05 eV to 8 eV, the highest that is looked at, ε₁ is negative for one polarisation and positive for another, and that is the widest of several such stretches. But to count as hyperbolic it has to be larger in size than ε₂ in both, and no such range is 0.05 eV wide. Within that stretch it comes nearest at 7.76 eV, where ε is −0.56 + 6.5i across c and 0.59 + 7.2i along c."]}, "run_times": {"this_property": ["r²SCAN single point with independent-particle optics (7 atoms, 576 k-points, 58 empty bands): 5.3 min on 4 vCPUs (AMD EPYC)."]}}